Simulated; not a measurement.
{"formula": "TeBr2", "space_group": "P1", "property": "electric field gradients and quadrupole couplings", "method": {"name": "r²SCAN+rVV10", "program": "dft", "known_error": "In our tests on 74 crystals, 83 quadrupole couplings of various elements lay typically 10% from the measured ones, and within 25% four times in five, though small ones can be far off."}, "notes": ["The gradients are for atoms at rest. Vzz is the tensor's principal value of largest size. A coupling is the size of eQVzz/h, for the isotope's tabulated quadrupole moment Q (Stone, IAEA, INDC(NDS)-0833, 2021). A site's number counts its element's sites in the structure's order.", "Spin–orbit coupling is left out, which can move the gradients at and beside Te. In our tests it moved some heavy elements' by next to nothing, and Bi's in Bi₂Se₃ by over half.", "The remaining notes are on the crystal's structure and ground state.", "The gap of a halide in r²SCAN+rVV10 is typically 25 to 35% too narrow, by our tests.", "With spin–orbit coupling a gap in r²SCAN+rVV10 is usually too narrow, so it needn't be nearer the real one than the gap without."], "caution": "Some of these results are doubtful; see the notes after them.", "values": {"sites": {"Te1": {"Vzz_1e21_V_per_m2": -59.1, "asymmetry": 0.91}, "Te2": {"Vzz_1e21_V_per_m2": -30.7, "asymmetry": 0.49}, "Br1": {"Vzz_1e21_V_per_m2": -23.9, "asymmetry": 0.99, "isotope": "79Br", "quadrupole_coupling_size_MHz": 179, "highest_NQR_line_MHz": 103}, "Br2": {"Vzz_1e21_V_per_m2": 56.5, "asymmetry": 0.02, "Vzz_axis": "towards a neighbouring Te", "isotope": "79Br", "quadrupole_coupling_size_MHz": 422, "highest_NQR_line_MHz": 211}, "Br3": {"Vzz_1e21_V_per_m2": 35.4, "asymmetry": 0.52, "Vzz_axis": "towards a neighbouring Te", "isotope": "79Br", "quadrupole_coupling_size_MHz": 264, "highest_NQR_line_MHz": 138}, "Br4": {"Vzz_1e21_V_per_m2": 54.5, "asymmetry": 0.13, "Vzz_axis": "towards a neighbouring Te", "isotope": "79Br", "quadrupole_coupling_size_MHz": 407, "highest_NQR_line_MHz": 204}}}, "structure": {"cell": {"a": 4.118, "b": 6.902, "c": 8.139, "alpha": 65.84, "beta": 94.79, "gamma": 74.4}, "sites": [["Te", "1a", 0, 0, 0], ["Te", "1a", 0.2694, 0.3625, 0.8956], ["Br", "1a", -0.0185, 0.2655, 0.6132], ["Br", "1a", 0.3822, 0.3632, 0.2065], ["Br", "1a", 0.6739, 0.7247, 0.7743], ["Br", "1a", 1.1118, 0.8491, 0.3473]], "relaxed_in": "r²SCAN+rVV10", "starting_structure": "a calculated one from the Alexandria database"}, "ground_state": {"method": "r²SCAN+rVV10", "program": "dft", "energy_above_hull_meV_per_atom": 33, "magnetic_order": "none"}, "notes_on_the_results": {"notes": ["By Löwdin's projections, Br2's p orbital along the axis of Vzz holds 1.40 electrons, and the two across it 1.92 each on average; Br3's p orbital along the axis of Vzz holds 1.55 electrons, and the two across it 1.89 each on average; Br4's p orbital along the axis of Vzz holds 1.41 electrons, and the two across it 1.92 each on average. These counts move charge from anions to cations, so they compare only between sites with like neighbours, and to about 0.03 electron. In our tests such counts followed large changes of a gradient, but not always those of about 10%.", "Where the asymmetry is near 1, Vzz's sign and axis say little.", "The remaining notes are on the crystal's structure and ground state.", "The crystal's relaxation moved far from the starting structure."]}, "run_times": {"this_property": ["r²SCAN+rVV10 single point with electric field gradients (6 atoms, 240 k-points): 8 s on 16 vCPUs (Intel Xeon).", "r²SCAN+rVV10 single point (6 atoms, 240 k-points): 10 s on 16 vCPUs (Intel Xeon).", "Together these used 4.8 vCPU-minutes."]}}